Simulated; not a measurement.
{"material": "amorphous Ge₂₅Sn₇Se₄₁S₂₇", "family": "selector and phase-change alloys", "design": {"base": "Se", "second": "Sn", "second_percent": 7, "third": "Ge", "third_percent": 25, "fourth": "S", "fourth_percent": 27}, "nominal_atomic_percent": {"Ge": 25.0, "S": 27.0, "Se": 41.0, "Sn": 7.0}, "method": "One cell of this glass, which learned potentials quenched from the melt and DFT then relaxed. One cell's values scatter about the glass's. The melts were cooled under a load, which was chosen to bring six trial glasses near their measured densities. So fast a quench leaves more disorder than a real glass has, and the composition may really crystallise or unmix. VASP then calculated the cells in r²SCAN+rVV10 at one k-point, without spin. A cell counts as relaxed if no force is over 0.15 eV/Å. A learned potential proposes how the ions follow a strain or a field, and directions in which it slides are pinned. That can leave one cell's modulus a fifth too high. The moduli are Voigt's averages, an upper bound. Neighbours are counted within 0.4 Å of the sum of their covalent radii but not across four-membered rings, and their means are over the atoms. The mean bond length averages each kind of bond's median. The formation energy is from the elements' crystals and molecules, whose runs had their own cutoff and k-meshes, with no correction. The electrons' responses are plain r²SCAN's. The spectrum is of independent electrons on a finer mesh, with the empty bands raised by HSE06's shift. Tauc's line is fitted where α is 100,000 to 400,000 per cm. The index is at 1550 nm, from that spectrum alone. The index leaves out the defects' absorption, below the Tauc gap or under 0.25 eV in r²SCAN. A nearly gapless cell's index can be a fifth from the others'.", "check_against_measurements": {"summary": "Against measurements on chalcogenide films and glasses, this method's mean error, and its root-mean-square error in a change, were: density 3% low and 4% (32 cases, and 1 with no value); Young's modulus 14% low and 20% (32 cases); index 7% high and 11% (18 cases); dielectric constant κ 4% high and 24% (8 cases, and 2 with no value); Tauc gap 22% low and 29% (27 cases). Over amorphous materials of all sorts, they were 1% high and 2% for 50 bond lengths, and 1% high and 13% for 53 coordination numbers. Between like materials the Tauc gap did no better than predicting no change. There were too few cases to judge dielectric constant κ. No formation energy or thermal conductivity was compared.", "properties": {"density": {"bar": "met", "least_change_taken_as_resolved": "10%"}, "Young's modulus": {"bar": "missed, with an error in a change of 20%, against a bar of 13% and 44% for predicting no change", "least_change_taken_as_resolved": "22%"}, "refractive index": {"bar": "missed, with an error in a change of 11%, against a bar of 3.5% and 22% for predicting no change", "least_change_taken_as_resolved": "13%"}, "mean bond length": {"bar": "missed, with an error in a change of 2.7% among films, against a bar of 2% and 22% for predicting no change", "least_change_taken_as_resolved": "4%"}, "mean coordination number": {"bar": "missed, with an error in a change of 13% (15% among films), against a bar of 10% and 69% for predicting no change", "least_change_taken_as_resolved": "17%"}}, "failed": {"Tauc gap, between like materials": "an error in a change of 29%, against a bar of 9% and 24% for predicting no change"}}, "atoms_in_the_cell": {"Ge": 25, "S": 27, "Se": 41, "Sn": 7}, "density_g_per_cm3": 3.711, "youngs_modulus_gpa": 13.95, "mean_coordination": 2.64, "mean_bond_length_angstrom": 2.362, "formation_energy_ev_per_atom": -0.249, "bulk_modulus_gpa": 10.471, "shear_modulus_gpa": 5.458, "failures": [], "structure_from_the_learned_potential": {"cubic_cell_side_angstrom": 14.385, "positions_angstrom": {"Ge": [[6.49, 10.385, 2.485], [10.934, 1.59, 11.025], [13.727, 7.324, 2.194], [11.94, 3.41, 8.22], [6.035, 6.738, 2.912], [3.58, 4.903, 0.757], [6.342, 2.491, 0.272], [3.294, 11.914, 2.337], [8.23, 9.133, 8.28], [14.085, 1.808, 2.026], [8.763, 4.803, 1.865], [12.346, 0.864, 14.065], [8.519, 6.552, 10.529], [14.351, 8.094, 5.57], [4.995, 3.519, 9.411], [8.666, 1.413, 3.159], [4.578, 14.38, 9.086], [8.538, 3.414, 8.856], [2.7, 12.392, 10.348], [1.85, 0.183, 4.254], [11.998, 9.638, 7.961], [2.511, 6.427, 3.652], [2.083, 8.932, 10.974], [10.434, 9.059, 10.947], [8.942, 12.385, 3.915]], "S": [[9.968, 6.559, 1.613], [0.718, 9.238, 12.706], [7.229, 4.947, 3.496], [6.717, 12.135, 3.932], [8.297, 1.016, 5.329], [13.575, 3.209, 3.706], [13.456, 5.277, 1.518], [6.812, 10.345, 7.122], [10.015, 4.299, 7.469], [12.455, 0.273, 1.817], [12.688, 7.704, 4.194], [13.641, 8.167, 7.682], [1.264, 11.43, 1.543], [4.325, 9.949, 2.527], [1.906, 10.538, 9.409], [2.376, 14.03, 8.881], [2.804, 4.387, 2.779], [4.211, 2.943, 14.221], [8.735, 10.268, 10.127], [10.653, 6.981, 10.21], [8.317, 4.368, 10.863], [12.727, 8.516, 0.66], [5.174, 1.609, 10.511], [9.255, 13.839, 2.142], [9.863, 8.748, 13.094], [1.558, 7.883, 2.284], [7.219, 7.214, 8.838]], "Se": [[7.677, 8.458, 3.058], [9.113, 1.193, 9.514], [7.728, 4.303, 14.17], [12.129, 11.275, 2.835], [12.069, 3.606, 10.561], [10.215, 3.04, 2.581], [4.196, 13.325, 0.688], [13.643, 4.633, 7.179], [10.332, 1.862, 13.295], [2.841, 3.746, 8.429], [7.994, 7.629, 12.654], [12.391, 13.19, 12.891], [9.642, 13.688, 5.782], [2.263, 1.778, 5.946], [1.474, 6.28, 5.767], [10.171, 10.383, 3.706], [13.965, 14.017, 4.659], [3.353, 12.789, 4.538], [1.403, 6.971, 9.905], [5.126, 12.529, 10.524], [1.607, 13.18, 12.271], [10.143, 8.54, 6.994], [14.042, 2.524, 14.117], [7.563, 11.122, 0.517], [1.907, 0.976, 2.045], [5.06, 6.759, 0.747], [6.347, 1.616, 2.553], [5.123, 5.185, 11.11], [1.733, 5.566, 13.822], [12.44, 14.117, 10.736], [4.451, 10.462, 13.226], [4.539, 7.088, 4.67], [6.937, 0.615, 13.347], [5.616, 14.175, 7.03], [1.223, 10.089, 5.215], [12.41, 10.093, 10.294], [12.261, 11.842, 7.139], [12.352, 1.214, 7.408], [1.7, 3.139, 10.376], [6.538, 3.667, 7.62], [4.309, 8.616, 11.758]], "Sn": [[14.136, 2.408, 5.957], [1.976, 11.059, 13.631], [2.589, 5.293, 11.449], [6.76, 13.512, 1.049], [11.817, 6.268, 14.156], [7.233, 12.493, 8.393], [13.553, 11.523, 4.973]]}}, "structure_relaxed_by_dft": {"cubic_cell_side_angstrom": 14.455, "positions_angstrom": {"Ge": [[6.483, 10.479, 2.414], [10.985, 1.641, 11.099], [13.809, 7.371, 2.215], [11.972, 3.425, 8.254], [6.067, 6.806, 2.855], [3.592, 4.939, 0.759], [6.388, 2.549, 0.288], [3.288, 12.035, 2.322], [8.302, 9.155, 8.343], [14.118, 1.833, 2.069], [8.807, 4.834, 1.924], [12.388, 0.908, 14.158], [8.576, 6.554, 10.61], [14.453, 8.151, 5.597], [5.004, 3.521, 9.477], [8.736, 1.391, 3.152], [4.649, 14.437, 9.143], [8.567, 3.423, 8.932], [2.778, 12.413, 10.434], [1.814, 0.181, 4.284], [12.067, 9.628, 7.989], [2.55, 6.518, 3.649], [2.074, 8.932, 11.054], [10.507, 9.07, 11.006], [8.99, 12.396, 3.878]], "S": [[10.083, 6.559, 1.725], [0.689, 9.273, 12.778], [7.224, 5.001, 3.508], [6.753, 12.166, 3.935], [8.317, 0.902, 5.297], [13.616, 3.238, 3.754], [13.563, 5.31, 1.555], [6.901, 10.367, 7.158], [10.031, 4.329, 7.538], [12.479, 0.297, 1.85], [12.769, 7.787, 4.223], [13.766, 8.212, 7.726], [1.255, 11.518, 1.543], [4.313, 10.059, 2.521], [2.004, 10.545, 9.486], [2.454, 14.031, 8.919], [2.849, 4.455, 2.808], [4.239, 2.967, 14.318], [8.85, 10.325, 10.164], [10.706, 6.987, 10.251], [8.359, 4.365, 10.956], [12.757, 8.526, 0.68], [5.202, 1.609, 10.585], [9.266, 13.881, 2.1], [9.927, 8.75, 13.158], [1.563, 7.96, 2.281], [7.253, 7.256, 8.949]], "Se": [[7.725, 8.517, 2.736], [9.168, 1.2, 9.577], [7.767, 4.384, 14.289], [12.188, 11.395, 2.819], [12.118, 3.65, 10.596], [10.259, 3.064, 2.629], [4.202, 13.45, 0.682], [13.666, 4.656, 7.187], [10.405, 1.963, 13.372], [2.846, 3.723, 8.505], [8.02, 7.71, 12.686], [12.442, 13.319, 12.959], [9.741, 13.709, 5.728], [2.228, 1.763, 5.989], [1.52, 6.337, 5.77], [10.23, 10.398, 3.564], [14.0, 14.056, 4.697], [3.366, 12.888, 4.533], [1.37, 6.966, 9.998], [5.197, 12.586, 10.617], [1.649, 13.205, 12.341], [10.207, 8.506, 7.059], [14.094, 2.561, 14.226], [7.53, 11.268, 0.447], [1.856, 0.977, 2.067], [5.043, 6.811, 0.712], [6.398, 1.616, 2.561], [5.133, 5.208, 11.174], [1.724, 5.558, 13.899], [12.526, 14.273, 10.812], [4.437, 10.469, 13.248], [4.591, 7.232, 4.623], [6.973, 0.662, 13.443], [5.694, 14.232, 7.084], [1.231, 10.163, 5.223], [12.513, 10.065, 10.326], [12.262, 11.827, 7.126], [12.388, 1.229, 7.449], [1.704, 3.152, 10.474], [6.562, 3.664, 7.693], [4.261, 8.541, 11.89]], "Sn": [[14.176, 2.42, 6.001], [1.978, 11.074, 13.706], [2.598, 5.308, 11.531], [6.757, 13.639, 1.066], [11.877, 6.238, 14.271], [7.277, 12.519, 8.449], [13.594, 11.553, 4.971]]}}, "run_times": ["melt and quench on a learned NEP in LAMMPS, and an anneal on PET-MAD-S 1.6, 6 runs (100 atoms): 1,087 to 1,143 s each on 4 vCPUs (AMD EPYC).", "r²SCAN+rVV10 relaxation in VASP, 6 runs (100 atoms): 577 to 3,371 s each on 16 vCPUs (AMD EPYC, Intel Xeon).", "r²SCAN response to a field in VASP, 4 runs (100 atoms): 1,948 to 3,515 s each on 16 vCPUs (AMD EPYC, Intel Xeon).", "r²SCAN+rVV10 force constants in VASP, 4 runs (100 atoms): 561 to 1,007 s each on 16 vCPUs (AMD EPYC, Intel Xeon).", "r²SCAN+rVV10 elastic constants in VASP, 6 runs (100 atoms): 947 to 1,828 s each on 16 vCPUs (AMD EPYC, Intel Xeon).", "HSE06 levels in VASP, 4 runs (100 atoms): 190 to 276 s each on 16 vCPUs (AMD EPYC, Intel Xeon).", "r²SCAN optical spectrum in VASP, 4 runs (100 atoms): 536 to 872 s each on 16 vCPUs (AMD EPYC, Intel Xeon)."]}